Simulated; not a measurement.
{"formula": "BiCuPdSe3", "space_group": "P2_12_12_1", "property": "self-trapping of a carrier as a small polaron", "of": {"carrier": "hole"}, "method": {"name": "r²SCAN supercell at one k-point, searched from several distortions in PBEsol, with the carrier's self-interaction avoided by taking its energy from an orbital of the distorted, neutral cell and its forces from a run with a twentieth of it", "program": "VASP 6.6.1, with our DFT code for the permittivities", "known_error": "In 34 cases in oxides and halides, of which only three were free holes, it agreed with measurement on whether a carrier traps itself."}, "notes": ["A starting distortion around a single atom was calculated for Cu, Se and Bi, and for no other element.", "Only a few of the crystal's bonds and sites were distorted, so a trap elsewhere isn't ruled out.", "The values leave out spin–orbit coupling.", "The remaining notes are on the crystal's structure and ground state.", "r²SCAN puts Cu's and Ag's filled d levels too high, so such a compound's gap is typically 0.6 to 1.1 eV too narrow, and can close."], "caution": "The crystal's structure or ground state is in some doubt; see the notes after the results.", "values": {"trapping_energy_eV": 0.0}, "structure": {"cell": {"a": 5.125, "b": 8.054, "c": 13.437}, "sites": [["Bi", "4a", 0.0879, 0.1216, 0.1326], ["Cu", "4a", 0.0301, 0.1147, 0.4393], ["Pd", "4a", 0.0068, 0.6342, 0.7503], ["Se", "4a", 0.2284, 0.1331, 0.9124], ["Se", "4a", 0.2331, 0.6331, 0.9142], ["Se", "4a", 0.2463, 0.3822, 0.7026]], "relaxed_in": "r²SCAN", "starting_structure": "a measured one from the Crystallography Open Database"}, "ground_state": {"method": "r²SCAN", "program": "our DFT code", "energy_above_hull_meV_per_atom": 0, "magnetic_order": "none"}, "notes_on_the_results": {"notes": ["The supercell has 48 atoms, and its images lie 9.5 Å apart. In that cell, at one mean-value k-point, away from Γ, VASP relaxed eight starting distortions with PBEsol, in which none bound the hole, and then the likeliest of them with r²SCAN. In r²SCAN, at that k-point, the undistorted cell's highest filled orbital is 43% on Cu, 38% on Se, 13% on Pd and 6% on Bi, counting only what lies within spheres about the atoms.", "No self-trapped hole was found. From the likeliest starting structure it spread too far to count as localised in both functionals, even when the forces that it exerts on the atoms were artificially increased. So the trapping energy is given as 0. A large polaron, wider than the cell, isn't ruled out.", "The remaining notes are on the crystal's structure and ground state.", "The ground state's band edges weren't searched for again with spin–orbit coupling, so its gap with that may be too wide."]}, "run_times": {"this_property": ["Our DFT code, r²SCAN DFPT permittivity and Born charges with their ground state (24 atoms, 30 k-points): 36 min on 16 vCPUs (AMD EPYC).", "Our DFT code, r²SCAN DFPT Γ-point phonons with their ground state (24 atoms, 30 k-points): 6.2 h on 16 vCPUs (AMD EPYC)."]}}